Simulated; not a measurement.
{"material": "amorphous SiO₂/largely crystalline HfO₂ with an oxide layer of 75% Nd and 25% Mo", "family": "dipole layers between amorphous silica and largely crystalline hafnia", "design": {"dopant": "Nd", "codopant": "Mo", "share": 25}, "added_cations_1e14_per_cm2": {"Mo": 1.81, "Nd": 5.44}, "method": "Learned potentials made this structure. NEP89 quenched the two films, and PET-MAD relaxed them, and then, with every mass set to 25 u, melted the middle of the stack at 5000 K, held it at 3200 K for 4.5 ps, cooled it to 1400 K in 9 ps and then to 100 K, and relaxed it. r²SCAN in our DFT code at 500 eV (PAW, Γ point, dipole correction) then relaxed it for up to 12 steps, towards 0.12 eV/Å. Atoms tagged 0 stayed where the potentials put them, and those tagged 2 moved as one body. The undoped stacks' and crystalline oxides' values were calculated beforehand in our DFT code, with the same PAW files. A threshold shift is the vacuum step of a blank, which is the same stack with a layer of HfO₂, less this stack's. The learned potential is poor for open 4f shells, so it melted La in place of Nd, and only the DFT relaxation tells the two apart. There Nd is trivalent, with its 4f electrons held in the core, so their levels are left out of the gap.", "check_against_measurements": "This method missed its check: for six elements, differences between mean shifts were 0.32 V off, where 0.25 was allowed and predicting no change gives 0.44. That supports a large change's direction, and not its size. The other quantities are unchecked. No measured shift was compared for Mo. No measured shift was compared for Nd.", "limits": "There is no silicon channel, gate metal or fixed charge, and the layer was put at the interface by hand. The potentials have no explicit long-range electrostatics. PET-MAD's energies favour large dipoles more than r²SCAN's do, so it probably exaggerates differences between layers. The slab's free faces can set its gap. The melt's height is fixed by an assumed volume for each oxide, which the added thickness mostly repeats.", "note": "This is one small glass. Its step scatters from glass to glass by 0.6 to 1.2 V, depending on the layer, so only the mean of many is a prediction. A state's shares are as our DFT code divides it among the atoms, and another division would give other shares.", "caution": "Some of these results are doubtful; see the notes after them.", "zero_of_the_shifts": "The blank only adds HfO₂ to HfO₂, which should shift nothing, yet its vacuum step lies 0.26 ± 0.05 V from that of the stack with no layer, for an unknown cause. So the zero of these shifts is unsure by about that much, and those from the blank were mostly more negative than the measured ones.", "threshold_shift_of_all_cells_V": {"mean": -0.444, "standard_error": 0.076, "cells": 126, "mean_from_the_stack_with_no_layer": -0.181}, "r2SCAN": {"vacuum_step_hafnia_less_silica_eV": -3.011, "slab_gap_eV": 1.49, "highest_filled_state_shares": {"Si": 0.02, "O": 0.94, "Hf": 0.0, "Nd": 0.04, "Mo": 0.0}, "lowest_empty_state_shares": {"Si": 0.01, "O": 0.38, "Hf": 0.03, "Nd": 0.02, "Mo": 0.57}, "threshold_shift_V": 1.146, "largest_force_left_eV_per_angstrom": 0.118, "dopants": {"Mo": {"effective_coordination_number": 4.3, "oxygen_bond_angstrom": 1.815, "share_of_its_oxygens_on_Si": 0.2, "share_of_its_oxygens_on_Hf": 0.6}, "Nd": {"effective_coordination_number": 5.08, "oxygen_bond_angstrom": 2.359, "share_of_its_oxygens_on_Si": 0.46, "share_of_its_oxygens_on_Hf": 0.42}}, "Si_O_Si_bridges": 43, "oxygens_on_one_Si": 10, "O_O_bonds": 0}, "structure_from_the_learned_potentials": {"cell_angstrom": [10.5, 10.5, 30.0], "elements": "Si O O O O Si O Si O O O O O O O O Si O O O O Si Si O Si Si Si Si O O O O O O O O O Si O O O Si Si O O O Si O Si Si Si Si O O Si O O O O O O O Si Si O O Si Si O Si O O O O O O O Hf O O O O O O Hf Hf Hf Hf Hf Hf Hf O O Hf Hf Hf Hf Hf Hf Hf Hf Hf Hf O O O O O Hf O O O Hf O O Hf O O O O O O O O O O O O O Hf O O Hf O O O O O Hf O O O O O O O O Nd Mo O O O O Nd O O O O Nd O Mo O Nd Nd Nd O O", "tags": "00000110011001011111111110001000100000011011111001110100100101001111111022111212111212111222212111111221221221112122111222122212221122221112211211111111111111111111111", "positions_angstrom": [[9.438, 1.567, 7.424], [3.667, 6.087, 7.584], [10.252, 8.343, 5.804], [7.912, 2.169, 7.577], [0.241, 3.894, 8.706], [3.5, 3.95, 13.462], [2.754, 2.518, 13.115], [0.986, 3.529, 7.332], [6.335, 0.138, 7.339], [5.15, 4.03, 13.327], [1.076, 10.411, 15.465], [3.45, 8.221, 9.107], [4.907, 9.695, 5.447], [1.47, 1.96, 10.861], [9.073, 8.654, 8.303], [0.07, 5.316, 12.934], [1.409, 5.901, 12.115], [5.867, 9.442, 13.803], [1.069, 5.584, 10.546], [6.121, 0.666, 11.67], [6.436, 3.269, 11.211], [6.064, 7.123, 10.747], [10.379, 9.343, 14.966], [2.767, 5.033, 12.526], [10.266, 4.998, 9.788], [6.342, 1.71, 7.694], [2.511, 9.424, 8.517], [1.383, 8.343, 6.007], [1.735, 7.394, 12.431], [2.467, 2.821, 7.455], [5.47, 8.047, 7.387], [5.261, 2.635, 6.878], [9.793, 2.915, 13.521], [9.355, 0.16, 6.644], [1.267, 4.969, 6.658], [10.402, 2.577, 6.568], [9.43, 6.233, 9.044], [3.481, 10.419, 5.859], [10.253, 1.352, 8.818], [1.7, 10.235, 9.617], [5.332, 6.391, 9.486], [2.72, 5.62, 6.337], [6.393, 4.426, 12.31], [6.283, 5.916, 11.811], [5.945, 1.749, 9.236], [5.201, 8.254, 11.394], [2.781, 1.551, 11.764], [7.583, 8.795, 6.059], [6.082, 9.27, 6.524], [5.648, 1.916, 10.782], [6.828, 10.36, 12.881], [8.96, 7.685, 9.59], [2.229, 6.995, 5.574], [8.028, 9.457, 12.267], [9.071, 9.065, 6.715], [2.196, 9.582, 5.289], [2.809, 0.08, 12.303], [1.453, 8.596, 7.613], [3.56, 4.339, 5.671], [7.461, 7.628, 10.121], [3.37, 10.364, 7.499], [10.046, 0.253, 11.154], [4.518, 7.212, 8.396], [3.714, 2.834, 6.358], [8.982, 9.498, 15.705], [9.363, 4.216, 10.942], [9.598, 9.415, 11.928], [9.431, 4.19, 12.584], [4.063, 2.122, 10.957], [0.596, 0.834, 10.087], [7.835, 4.38, 13.116], [3.457, 1.497, 5.428], [0.357, 9.881, 22.685], [3.862, 2.107, 22.893], [0.451, 3.608, 18.983], [0.185, 0.983, 19.286], [6.545, 1.221, 16.72], [7.36, 0.634, 24.274], [9.088, 9.153, 21.009], [7.356, 9.88, 22.687], [10.386, 9.384, 13.354], [1.955, 5.973, 20.449], [2.075, 3.467, 21.058], [5.608, 7.041, 24.705], [7.435, 5.578, 17.297], [3.86, 0.633, 24.272], [9.289, 2.41, 18.635], [7.186, 10.201, 20.576], [2.241, 7.51, 19.122], [2.108, 8.472, 23.169], [9.109, 3.225, 23.189], [9.107, 4.599, 24.658], [2.11, 1.784, 24.709], [8.975, 7.641, 19.509], [5.609, 8.471, 23.169], [0.529, 9.986, 20.594], [2.036, 2.198, 19.302], [7.333, 4.722, 20.635], [5.587, 7.41, 19.366], [3.834, 4.801, 20.496], [3.864, 10.095, 20.537], [7.358, 5.891, 24.284], [3.858, 5.892, 24.283], [5.612, 8.755, 21.055], [9.108, 7.04, 24.704], [5.607, 9.846, 24.636], [3.933, 10.483, 15.91], [2.106, 4.599, 24.658], [5.61, 3.223, 23.19], [3.392, 0.646, 18.582], [7.351, 6.275, 19.291], [5.467, 0.753, 20.38], [0.358, 5.89, 24.282], [1.853, 1.84, 17.14], [3.856, 4.631, 22.704], [0.359, 0.634, 24.272], [2.195, 0.773, 20.808], [9.435, 2.456, 16.692], [7.914, 1.16, 19.444], [0.357, 4.632, 22.703], [5.608, 4.599, 24.658], [7.359, 4.633, 22.703], [2.158, 8.709, 20.972], [0.359, 2.11, 22.894], [9.111, 9.844, 24.637], [2.107, 7.04, 24.703], [7.739, 3.872, 18.713], [3.859, 7.355, 22.887], [0.358, 7.354, 22.886], [9.109, 8.47, 23.169], [9.358, 6.14, 20.759], [9.082, 3.502, 21.022], [2.11, 3.223, 23.189], [9.11, 1.783, 24.711], [7.358, 7.354, 22.886], [7.36, 2.109, 22.895], [8.783, 5.656, 15.757], [5.497, 5.999, 20.831], [0.33, 4.742, 20.66], [5.611, 1.784, 24.711], [2.11, 9.846, 24.638], [0.326, 8.438, 19.266], [7.292, 8.83, 19.088], [3.854, 9.88, 22.684], [6.102, 7.082, 17.26], [0.744, 4.879, 15.644], [9.39, 6.58, 17.848], [5.713, 2.263, 18.495], [0.012, 6.29, 16.296], [7.412, 0.894, 13.988], [3.644, 3.443, 18.994], [0.396, 7.76, 15.316], [9.848, 8.201, 10.865], [1.005, 2.571, 15.017], [3.996, 7.358, 15.028], [3.921, 6.185, 18.857], [6.159, 4.287, 16.549], [3.974, 8.66, 19.117], [7.651, 2.727, 15.168], [1.408, 6.455, 17.536], [2.528, 0.079, 16.875], [5.694, 3.519, 20.909], [3.64, 8.545, 13.01], [6.665, 9.6, 15.922], [3.988, 5.781, 16.325], [2.125, 9.001, 17.496], [3.121, 3.995, 15.02]]}, "structure_after_r2SCAN": {"cell_angstrom": [10.5, 10.5, 30.0], "elements": "Si O O O O Si O Si O O O O O O O O Si O O O O Si Si O Si Si Si Si O O O O O O O O O Si O O O Si Si O O O Si O Si Si Si Si O O Si O O O O O O O Si Si O O Si Si O Si O O O O O O O Hf O O O O O O Hf Hf Hf Hf Hf Hf Hf O O Hf Hf Hf Hf Hf Hf Hf Hf Hf Hf O O O O O Hf O O O Hf O O Hf O O O O O O O O O O O O O Hf O O Hf O O O O O Hf O O O O O O O O Nd Mo O O O O Nd O O O O Nd O Mo O Nd Nd Nd O O", "tags": "00000110011001011111111110001000100000011011111001110100100101001111111022111212111212111222212111111221221221112122111222122212221122221112211211111111111111111111111", "positions_angstrom": [[9.438, 1.567, 7.424], [3.667, 6.087, 7.584], [10.252, 8.343, 5.804], [7.912, 2.169, 7.577], [0.241, 3.894, 8.706], [3.608, 4.134, 13.402], [2.741, 2.742, 13.118], [0.986, 3.529, 7.332], [6.335, 0.138, 7.339], [5.259, 4.1, 13.293], [1.063, 10.954, 15.349], [3.45, 8.221, 9.107], [4.907, 9.695, 5.447], [1.486, 2.015, 10.862], [9.073, 8.654, 8.303], [0.26, 5.244, 12.906], [1.52, 5.993, 12.044], [5.853, 9.654, 13.784], [1.112, 5.666, 10.495], [6.186, 0.993, 11.758], [6.426, 3.533, 11.053], [6.048, 7.251, 10.739], [10.458, 9.746, 14.938], [2.942, 5.191, 12.386], [10.313, 5.037, 9.755], [6.342, 1.71, 7.694], [2.511, 9.424, 8.517], [1.383, 8.343, 6.007], [1.775, 7.486, 12.434], [2.467, 2.821, 7.455], [5.47, 8.047, 7.387], [5.261, 2.635, 6.878], [9.74, 2.978, 13.503], [9.355, 0.16, 6.644], [1.267, 4.969, 6.658], [10.402, 2.577, 6.568], [9.43, 6.233, 9.044], [3.481, 10.419, 5.859], [10.253, 1.352, 8.818], [1.731, 10.262, 9.628], [5.312, 6.43, 9.535], [2.72, 5.62, 6.337], [6.442, 4.598, 12.244], [6.275, 6.125, 11.899], [5.932, 1.77, 9.24], [5.206, 8.432, 11.329], [2.801, 1.708, 11.796], [7.583, 8.795, 6.059], [6.082, 9.27, 6.524], [5.654, 2.126, 10.755], [6.85, 10.53, 12.865], [8.964, 7.698, 9.589], [2.229, 6.995, 5.574], [7.97, 9.592, 12.167], [9.071, 9.065, 6.715], [2.196, 9.582, 5.289], [2.884, 0.259, 12.381], [1.453, 8.596, 7.613], [3.56, 4.339, 5.671], [7.455, 7.666, 10.086], [3.37, 10.364, 7.499], [10.053, 0.314, 11.116], [4.518, 7.212, 8.396], [3.714, 2.834, 6.358], [9.134, 9.753, 15.827], [9.417, 4.266, 10.917], [9.553, 9.508, 11.894], [9.497, 4.25, 12.531], [4.073, 2.313, 10.986], [0.632, 0.873, 10.074], [7.897, 4.525, 13.039], [3.457, 1.497, 5.428], [0.659, 10.536, 22.441], [4.163, 2.762, 22.649], [0.726, 4.208, 18.763], [0.423, 1.579, 19.107], [6.643, 1.61, 16.614], [7.662, 1.29, 24.03], [9.373, 9.734, 20.763], [7.658, 10.536, 22.443], [10.284, 9.595, 13.35], [2.269, 6.588, 20.237], [2.363, 4.092, 20.82], [5.91, 7.697, 24.461], [7.718, 6.099, 17.041], [4.161, 1.288, 24.028], [9.552, 3.015, 18.458], [7.465, 10.775, 20.314], [2.552, 8.086, 18.842], [2.41, 9.127, 22.925], [9.411, 3.88, 22.945], [9.409, 5.254, 24.414], [2.412, 2.44, 24.465], [9.278, 8.204, 19.242], [5.911, 9.127, 22.925], [0.816, 10.57, 20.349], [2.313, 2.778, 19.056], [7.624, 5.34, 20.397], [5.881, 7.984, 19.109], [4.121, 5.39, 20.252], [4.131, 10.697, 20.253], [7.66, 6.546, 24.04], [4.16, 6.547, 24.039], [5.906, 9.356, 20.813], [9.41, 7.696, 24.46], [5.909, 10.501, 24.392], [3.965, 11.14, 15.566], [2.408, 5.254, 24.414], [5.912, 3.879, 22.946], [3.584, 1.202, 18.331], [7.64, 6.862, 19.042], [5.742, 1.333, 20.108], [0.66, 6.546, 24.038], [1.958, 2.392, 16.961], [4.158, 5.287, 22.46], [0.661, 1.29, 24.028], [2.472, 1.381, 20.584], [9.536, 3.03, 16.512], [8.165, 1.788, 19.262], [0.659, 5.288, 22.459], [5.91, 5.255, 24.414], [7.661, 5.289, 22.459], [2.464, 9.323, 20.728], [0.661, 2.765, 22.65], [9.413, 10.499, 24.393], [2.409, 7.696, 24.459], [7.974, 4.442, 18.525], [4.161, 8.01, 22.644], [0.659, 8.01, 22.642], [9.411, 9.126, 22.926], [9.622, 6.774, 20.579], [9.39, 4.131, 20.793], [2.412, 3.879, 22.945], [9.411, 2.439, 24.467], [7.66, 8.01, 22.642], [7.662, 2.764, 22.651], [9.056, 6.385, 15.552], [5.79, 6.604, 20.595], [0.63, 5.388, 20.403], [5.913, 2.439, 24.468], [2.412, 10.502, 24.394], [0.621, 9.005, 19.027], [7.582, 9.408, 18.822], [4.156, 10.535, 22.44], [6.38, 7.598, 17.011], [0.965, 5.351, 15.513], [9.768, 6.875, 17.787], [6.03, 2.853, 18.328], [0.313, 6.791, 16.163], [7.558, 0.948, 14.025], [3.952, 4.004, 18.76], [0.753, 8.293, 15.266], [9.811, 8.233, 10.897], [1.05, 3.098, 14.905], [4.002, 7.597, 14.922], [4.233, 6.735, 18.617], [6.452, 4.743, 16.365], [4.286, 9.24, 18.854], [7.726, 2.935, 15.018], [1.77, 6.925, 17.375], [2.638, 0.646, 16.613], [5.982, 4.132, 20.703], [3.684, 8.706, 12.943], [6.823, 9.972, 15.828], [4.226, 6.038, 16.228], [2.431, 9.533, 17.247], [3.255, 4.311, 14.958]]}, "notes_on_the_results": {"known_limit": "Where our DFT code holds a lanthanide's 4f shell in the core, it uses pslibrary's PAW files with an added f projector. That projector was set by agreement with VASP, so a repeat in VASP isn't wholly independent. "}, "run_times": ["melt and quench of 2 cells with the learned potential PET-MAD, 64 runs (167 atoms): 3,159 to 6,174 s each on 4 vCPUs (AMD EPYC).", "r²SCAN relaxation in our DFT code, 128 runs (167 atoms): 173 to 892 s each on 16 vCPUs (AMD EPYC, Intel Xeon).", "HSE06 single point in our DFT code, 4 runs (167 atoms): 528 to 905 s each on 16 vCPUs (AMD EPYC)."]}